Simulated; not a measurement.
{"formula": "CuMg6CoO8", "space_group": "P4/mmm", "property": "magnetic ground state among collinear orders", "method": {"name": "r²SCAN+U (U = 2.3 eV on Co)", "program": "dft", "known_error": "On oxides and halides with a U in our tests, it told rightly whether a magnet has a net moment or is an antiferromagnet in 158 of 184, missed measured ordered moments by 0.3 μB on average, and gave an order to 10 of 11 that really have none. Its competing phases and elements may have used one too. Put on one zero, their energies agreed within 0.13 meV per atom in nine of ten, but about one magnetic run in fifty ended in another state."}, "notes": ["The moments are spins alone, and a site's is that within a sphere whose radius is about 0.4 of its atom's shortest bond.", "A label such as O1 counts that element's sites, in the structure's order.", "The polarisation is averaged over about 0.1 eV.", "Moments that are too large can reverse the polarisation's sign, as they do in iron.", "r²SCAN binds monovalent Cu in oxides too weakly against divalent Cu and the metal, by about 0.1 eV for each Cu atom in our test against measurement. So it makes Cu₂O unstable against CuO and Cu, though the real one is stable."], "caution": "Some of these results are doubtful; see the notes after them.", "structure": {"cell": {"a": 4.221, "c": 8.386}, "sites": [["Cu", "1a", 0, 0, 0], ["Mg", "1c", 0.5, 0.5, 0], ["Mg", "1d", 0.5, 0.5, 0.5], ["Mg", "4i", 0, 0.5, 0.2481], ["Co", "1b", 0, 0, 0.5], ["O", "2e", 0, 0.5, 0.5], ["O", "2f", 0, 0.5, 0], ["O", "2g", 0, 0, 0.2495], ["O", "2h", 0.5, 0.5, 0.2501]], "relaxed_in": "r²SCAN+U (U = 2.3 eV on Co)", "starting_structure": "a calculated one from the Materials Project"}, "values": {"magnetic_order": "ferrimagnetic", "kind_of_order_is_decided_in_this_method": true, "net_moment_μB_per_formula_unit": 2.0, "magnetisation_T": 0.16, "site_moments_μB": {"Cu": -0.6, "Co": 2.57, "O1": 0.07, "O2": -0.1, "O3": -0.03}, "spin_polarisation_at_fermi_level_percent": 87, "list_of_orders": [{"order": "parallel spins on Co with Cu opposed", "energy_meV_per_magnetic_atom": 0}, {"order": "spins opposed in half of the Co–Co pairs at 4.22 Å and none at 8.39 Å (0.4 μB on Cu)", "energy_meV_per_magnetic_atom": 13.8}, {"order": "spins opposed in all of the Co–Co pairs at 4.22 Å and none at 8.39 Å (0.3 μB on Cu)", "energy_meV_per_magnetic_atom": 15.0}, {"order": "spins opposed in none of the Co–Co pairs at 4.22 Å and all at 8.39 Å", "energy_meV_per_magnetic_atom": 33}]}, "ground_state": {"method": "r²SCAN+U", "program": "dft", "energy_above_hull_meV_per_atom": 21}, "notes_on_the_results": {"notes": ["By their coarse meshes of k-points, the list's energies can be several meV off.", "Spins are opposed in all of the Co–Cu pairs at 4.19 Å and in none of the Co–Co pairs at 4.22 Å. The pairs that O bridges at over 140° are Co–O–Cu at 4.19 Å (180°), all opposed; Co–O–Co at 4.22 Å (180°), all parallel; and Cu–O–Cu at 4.22 Å (180°), all parallel.", "This is the lowest state found from ten collinear starts. The list's distances and energies, per Cu or Co atom, are from rougher runs with fewer k-points, on the structure relaxed from parallel spins. With the two compared states relaxed and with the full k-points, the best other state whose large spins aren't parallel lies 21 meV per Cu or Co atom higher. The list leaves out further states, from +49 up.", "The electrons with a U may settle in several states, and this is the lowest that a search found in this cell. The orbitals with a U have less symmetry than the starting structure, and the atoms were free to follow. A run that starts from free atoms' orbitals, with high parallel spins, ends instead in another metallic state. That lies 9 meV per atom above the lowest state that a search of the orbitals finds, with both on a starting guess that a learned potential had relaxed and DFT hadn't.", "The ground state's Fermi level lies about 1.2 eV below a gap of about 0.4 eV, with 1 hole between them for every 16 atoms. The minority spin has a gap of 1.64 eV, with the Fermi level within 0.05 eV of its lower edge.", "The crystal comes out as a metal with its U, which suits insulators: a U favours moments, and an order of charges or orbitals that would open a gap can be missed."]}}